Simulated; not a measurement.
{"formula": "BaMoO4", "space_group": "I4_1/a", "property": "relaxed structure and ground state", "method": {"name": "r²SCAN", "program": "dft", "in_general": "The crystal is relaxed with density functional theory in a plane-wave PAW code, using r²SCAN, a meta-GGA functional, with spin. DFT starts from a learned potential's guess (PET-MAD or PET-OMat) where that lies near the starting structure, and from the starting structure too where the guess goes far. A few collinear magnetic orders are tried wherever a moment survives, and the relaxation keeps the starting symmetry unless such an order lowers it. All this is at 0 K, for perfectly ordered crystals, without zero-point energy, spin–orbit coupling, a Hubbard U or long-range dispersion forces."}, "values": {"volume_Å3_per_atom": 16.76, "density_g_per_cm3": 4.91, "formation_energy_eV_per_atom": -2.761, "cohesive_energy_eV_per_atom": 5.93, "band_gap_eV": 4.51, "least_direct_gap_eV": 4.51, "magnetic_order": "none"}, "structure": {"origin_choice": 2, "cell": {"a": 5.615, "c": 12.761}, "sites": [["Ba", "4a", 0, 0.25, 0.125], ["Mo", "4b", 0, 0.25, 0.625], ["O", "16f", 0.1209, 0.0177, 0.7025]], "relaxed_in": "r²SCAN", "starting_structure": "a measured one from the Crystallography Open Database", "before_relaxation": {"space_group": "I4_1/a", "origin_choice": 2, "cell": {"a": 5.585, "c": 12.829}, "sites": [["Ba", "4a", 0, 0.25, 0.125], ["Mo", "4b", 0, 0.25, 0.625], ["O", "16f", 0.1146, 0.0217, 0.7]]}}, "measured": ["Measured at 298 K: a = 5.585 Å and c = 12.829 Å (Nogueira et al., Journal of Applied Crystallography, 2013; COD 2300459). The relaxed volume is 0.5% larger. In the measured cell, the relaxed fractional coordinates put every atom within 0.06 Å of its measured place."], "notes_on_the_results": {"notes": ["Relaxed BaMoO₄: space group I4_1/a, 12 atoms in the primitive cell, 16.76 Å³ per atom, 4.91 g/cm³", "Neighbours: Ba has 8 O (4 at 2.75 and 4 at 2.79 Å) [BaO₈ triangular dodecahedron]. Mo has 4 O at 1.77 Å [MoO₄ tetrahedron]. O has 1 Mo at 1.77 Å and 2 Ba at 2.75 and 2.79 Å. The shortest Ba–Mo distance is 3.97 Å.", "Formation energy: −2.761 eV per atom, from bcc Ba (space group Im-3m), bcc Mo (space group Im-3m) and O₂ molecules.", "Magnetism: no moments survive from a start with parallel spins.", "Band gap (r²SCAN): 4.51 eV, direct, at Γ."]}, "run_times": {"this_calculation": ["r²SCAN single point, 2 runs (12 atoms): 7 s (200 k-points) and 42 s (4×4×4 k-mesh, spin-polarised) on 4 vCPUs (Intel Xeon).", "r²SCAN relaxation (12 atoms, 4×4×4 k-mesh, 5 steps): 18 s on 4 vCPUs (Intel Xeon).", "r²SCAN single point with band energies, 2 runs (12 atoms, 4×4×4 k-mesh): 7 s (bands at 44 k-points) and 10 s (bands at 3 k-points) on 4 vCPUs (Intel Xeon).", "Together these used 5.6 vCPU-minutes."]}}